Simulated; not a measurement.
{"formula": "LaPd3In2", "space_group": "Pnma", "property": "relaxed structure and formation energy", "method": {"name": "r²SCAN", "program": "dft", "known_error": "On alloys and other crystals with few anions or none in our tests, it missed measured formation enthalpies by 0.05 eV per atom and volumes by 1.5% on average. Its competing phases and elements may have used any of our builds. Put on one zero, their energies agreed within 0.13 meV per atom in nine of ten, but about one magnetic run in fifty ended in another state."}, "notes": ["A learned potential took the relaxation's first steps, and DFT finished it. No distortion of lower symmetry was looked for, except any that an order of spins or orbitals brings, so the crystal may be unstable against one.", "The hull is built from a list of measured and predicted phases of these elements, in the same method. Most of those were relaxed by a learned potential and then loosely by DFT, which in a few left the potential's cell as it was.", "In our tests the cohesive energies of 22 transition metals missed by 0.4 eV per atom on average, and a compound carries its elements' errors in proportion.", "The states at the Fermi level are averaged over about 0.1 eV.", "A label such as Pd1 counts that element's sites, in the structure's order.", "The formation energy is relative to double hcp La, fcc Pd (ferromagnetic in r²SCAN, unlike the real metal; the moments lower that metal by about 10 meV per Pd atom) and tetragonal In.", "Our list of phases has no other structure of this formula, so none was compared."], "structure": {"cell": {"a": 10.329, "b": 4.677, "c": 10.012}, "sites": [["La", "4c", 0.2317, 0.25, 0.0578], ["Pd", "4c", 0.1171, 0.25, 0.3567], ["Pd", "4c", 0.2432, 0.25, 0.7647], ["Pd", "4c", 0.4757, 0.25, 0.6069], ["In", "4c", 0.0157, 0.25, 0.6185], ["In", "4c", 0.3947, 0.25, 0.3435]], "relaxed_in": "r²SCAN", "before_relaxation": {"source": "a guess, made by putting other elements into another crystal's structure, and relaxing or resizing it with learned potentials", "space_group": "Pnma", "cell": {"a": 10.286, "b": 4.677, "c": 10.012}, "sites": [["La", "4c", 0.2327, 0.25, 0.0545], ["Pd", "4c", 0.117, 0.25, 0.3526], ["Pd", "4c", 0.2446, 0.25, 0.7646], ["Pd", "4c", 0.4747, 0.25, 0.6015], ["In", "4c", 0.0167, 0.25, 0.6197], ["In", "4c", 0.3966, 0.25, 0.339]]}}, "values": {"formation_energy_eV_per_atom": -0.795, "energy_above_hull_meV_per_atom": 0, "cohesive_energy_eV_per_atom": 4.3, "band_gap_eV": 0.0, "states_at_fermi_level_per_eV_per_atom": 0.4, "unenhanced_sommerfeld_coefficient_mJ_per_K2_per_mol_of_atoms": 0.94, "density_g_per_cm3": 9.45, "volume_Å3_per_atom": 20.15, "magnetic_order": "none", "dimensions_of_bonding": 3, "is_polar": false, "nearest_neighbours_Å": {"Pd–In": 2.72, "La–Pd": 2.94}, "neighbours": {"La": "9 Pd at 2.94 to 3.46 Å and 7 In at 3.32 to 3.62 Å", "Pd1": "5 In at 2.72 to 3.05 Å, 2 Pd at 2.90 Å and 3 La (1 at 3.22 and 2 at 3.46 Å)", "Pd2": "4 In (1 at 2.77, 2 at 2.85 and 1 at 3.05 Å), 4 Pd (1 at 2.87, 2 at 2.90 and 1 at 3.05 Å) and 3 La (1 at 2.94 and 2 at 3.13 Å)", "Pd3": "4 In (2 at 2.74, 1 at 2.77 and 1 at 2.78 Å), 4 Pd (1 at 2.87, 1 at 3.05 and 2 at 3.21 Å) and 3 La (1 at 3.12 and 2 at 3.21 Å)", "In1": "6 Pd at 2.72 to 3.05 Å, 4 In (2 at 3.35 and 2 at 3.38 Å) and 3 La (1 at 3.42 and 2 at 3.56 Å)", "In2": "7 Pd at 2.74 to 3.05 Å, 3 La (1 at 3.32 and 2 at 3.43 Å) and 2 In at 3.38 Å"}, "lowest_mixture_of_other_formulas": [{"formula": "LaPd4In2", "space_group": "I4/mmm", "share_of_atoms": 0.7, "formation_energy_eV_per_atom": -0.754, "structure_is_from": "Alexandria"}, {"formula": "La2Pd3In4", "space_group": "Pnma", "share_of_atoms": 0.3, "formation_energy_eV_per_atom": -0.801, "structure_is_from": "OQMD"}], "energy_above_that_mixture_meV_per_atom": -26}, "notes_on_the_results": {"notes": ["The relaxed crystal is itself among the listed phases, one built by analogy with a form of CePd₃In₂.", "No lower state came from starting with parallel spins."]}, "run_times": {"relaxation_and_ground_state": ["The learned potential PET-MAD, first guess at the structure, which DFT may not use (24 atoms): 19 s on 4 vCPUs (AMD EPYC).", "r²SCAN single point, 2 runs (24 atoms): 36 s (72 k-points, light settings) and 56 s (24 k-points, spin-polarised) on 4 vCPUs (Intel Xeon).", "r²SCAN single point, 3 runs (24 atoms): from 25 s to 34 s (both of those: 72 k-points, spin-polarised, light settings) on 16 vCPUs (Intel Xeon), summing to 88 s.", "r²SCAN relaxation (24 atoms, 84 k-points, 5 steps): 34 s on 16 vCPUs (Intel Xeon).", "r²SCAN single point with band energies (24 atoms, 90 k-points, bands at 117 k-points): 59 s on 16 vCPUs (Intel Xeon).", "Together these used 56 vCPU-minutes."]}}